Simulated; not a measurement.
{"formula": "NaCr2MoF8", "space_group": "C2/m", "property": "refractive index and optical absorption", "method": {"name": "r²SCAN+U by independent particles, moved to HSE06's gap, without excitons, local fields, phonons or spin–orbit coupling", "program": "dft", "known_error": "We have no test on magnets, and in our tests on 54 other crystals with direct gaps over 1.2 eV, it missed the refractive index measured below the gap by 3% on average."}, "notes": ["In a magnet one shift for all transitions is crude, and those within an ion's own shell, which colour many such crystals, are missing.", "The onsets share the error of HSE06's gap. In our tests on 44 magnetic insulators of 3d metals, HSE06 missed the measured gap, mostly an edge of absorption, by 0.7 eV on average, and was usually too wide.", "The remaining notes are on the crystal's structure and ground state.", "The gap in r²SCAN+U may be too narrow, but a U on Mo or W can also open a gap in a crystal that is really a metal.", "r²SCAN+U can choose the wrong magnetic order, or give one to a crystal that really has none."], "caution": "The crystal's structure or ground state is in some doubt; see the notes after the results.", "structure": {"cell": {"a": 7.04, "b": 6.728, "c": 6.878, "beta": 94.9}, "sites": [["Na", "2a", 0, 0, 0], ["Cr", "4i", 0.4914, 0, 0.757], ["Mo", "2c", 0, 0, 0.5], ["F", "4i", 0.2958, 0, 0.5259], ["F", "4i", 0.3148, 0, 0.0255], ["F", "8j", 0.0013, 0.2015, 0.7276]], "relaxed_in": "r²SCAN+U (U = 1 eV on Cr and 2.7 eV on Mo)", "starting_structure": "a calculated one from the Alexandria database"}, "values": {"refractive_index_at_long_wavelengths": 1.53, "electronic_permittivity": 2.36, "refractive_index_at_589_nm": 1.55, "refractive_index_at_589_nm_by_polarisation": {"along b": 1.54, "along a": 1.55, "perpendicular to the ab plane": 1.57}, "birefringence_at_long_wavelengths": 0.029, "birefringence_at_589_nm": 0.034, "abbe_number": 34, "onset_of_direct_absorption_at_1_per_μm_eV": 3.51, "onset_above_band_gap_eV": 0.09, "onset_of_direct_absorption_at_10_per_μm_eV": 5.68, "direct_absorption_at_589_nm_per_μm": 0, "efficiency_of_an_ideal_solar_cell_0.5_μm_thick_by_direct_absorption_percent": 1.2}, "ground_state": {"method": "r²SCAN+U", "program": "dft", "energy_above_hull_meV_per_atom": 87, "magnetic_order": "antiferromagnetic"}, "notes_on_the_results": {"notes": ["Every transition is moved up by 1.34 eV, which makes the least direct gap 3.50 eV, as in HSE06. The band gap in HSE06 is 3.42 eV, and without phonons nothing is absorbed between the two.", "The transition across r²SCAN+U's least direct gap is weak: its Kane energy 2|p|²/m is 0.07 eV, as a mean over polarisations. No transition at that point up to 3.0 eV higher has a mean Kane energy of 1 eV.", "Some polarisation reaches 1 per μm at 3.50 eV, and at 3.61 eV all of them do, a spread of 0.11 eV. The first polarisation lies at 13° from c and the last along b, 90° apart.", "Up to 11 eV, the mean ε₂, smoothed by 0.1 eV, has peaks of 0.39 at 3.7 eV, 0.35 at 4.6 eV and 0.65 at 5.7 eV.", "The remaining notes are on the crystal's structure and ground state.", "The lowest calculated mixture of competing phases rests on the fitted energy of Mo, with which that metal's compounds are usually off by 0.1 eV for each of its atoms, and seldom by over 0.3. Alloys and other metal-rich compounds of Mo are left out in r²SCAN+U, and one of them might lower the mixture."]}, "run_times": {"this_property": ["HSE06 single point with band energies (24 atoms, 3×3×3 k-mesh, bands at 8 k-points, spin-polarised): 1.9 min on 16 vCPUs (Intel Xeon).", "r²SCAN+U single point with independent-particle optics (24 atoms, 128 k-points, 208 bands, k·p interpolation between the k-points, spin-polarised): 3.4 min on 16 vCPUs (Intel Xeon).", "r²SCAN+U single point with independent-particle optics (24 atoms, 128 k-points, 1 k-point for the optics, 64 empty bands, spin-polarised): 67 s on 16 vCPUs (Intel Xeon).", "Together these used 1.7 vCPU-hours."]}}